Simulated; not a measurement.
{"material": "amorphous Si₆₄Al₃₆ oxide", "family": "silicate glasses and oxynitrides", "design": {"base": "Al", "second": "Si", "second_percent": 64, "third": null, "third_percent": 0, "fourth": null, "fourth_percent": 0, "nitrogen": 0}, "nominal_atomic_percent": {"Al": 12.77, "O": 64.54, "Si": 22.7}, "method": "One cell of this glass, which learned potentials quenched from the melt and DFT then relaxed. One cell's values scatter about the glass's. Springs kept the hot anions from pairing. So fast a quench leaves more disorder than a real glass has, and the composition may really crystallise or unmix. VASP then calculated the cells in r²SCAN+rVV10 at one k-point, without spin. A cell counts as relaxed if no force is over 0.15 eV/Å. A learned potential proposes how the ions follow a strain or a field, and directions in which it slides are pinned. That can leave one cell's modulus a fifth too high. The moduli are Voigt's averages, an upper bound. Neighbours are counted within 1.32 times the cation's usual distance to its three nearest anions, and their means are over the cations. The mean bond length averages each kind of bond's median. The formation energy is from the elements' crystals and molecules, whose runs had their own cutoff and k-meshes, with no correction. The electrons' responses are plain r²SCAN's. The spectrum is of independent electrons on a finer mesh, with the empty bands raised by HSE06's shift. Tauc's line is fitted where α is 30,000 to 200,000 per cm, and no gap is given where it ends well below the cells' lowest transitions. The index is at 633 nm, from ε∞ in a finite field, with that spectrum's dispersion.", "check_against_measurements": {"summary": "Against measurements on dense films and bulk glasses of oxides and oxynitrides, this method's mean error, and its root-mean-square error in a change, were: density 1% low and 5% (45 cases); Young's modulus 18% low and 21% (29 cases); index 1% high and 3% (34 cases); dielectric constant κ 3% low and 37% (76 cases); Tauc gap 13% low and 23% (31 cases, and 1 with no value). Over amorphous materials of all sorts, they were 1% high and 2% for 50 bond lengths, and 1% high and 13% for 53 coordination numbers. No formation energy or thermal conductivity was compared.", "properties": {"density": {"bar": "met", "least_change_taken_as_resolved": "12%"}, "Young's modulus": {"bar": "missed, with an error in a change of 21% (23% among films), against a bar of 11% and 64% for predicting no change", "least_change_taken_as_resolved": "26%"}, "refractive index": {"bar": "missed, with an error in a change of 4.1% among films, against a bar of 3.5% and 19% for predicting no change", "least_change_taken_as_resolved": "7%"}, "dielectric constant κ": {"bar": "missed, with an error in a change of 37% (45% among films), against a bar of 15% and 90% for predicting no change", "least_change_taken_as_resolved": "57%"}, "Tauc gap": {"bar": "missed, with an error in a change of 23%, against a bar of 9% and 39% for predicting no change", "least_change_taken_as_resolved": "26%"}, "mean bond length": {"bar": "missed, with an error in a change of 2.7% among films, against a bar of 2% and 22% for predicting no change", "least_change_taken_as_resolved": "4%"}, "mean coordination number": {"bar": "missed, with an error in a change of 13% (15% among films), against a bar of 10% and 69% for predicting no change", "least_change_taken_as_resolved": "17%"}}}, "atoms_in_the_cell": {"Al": 12, "O": 64, "Si": 23}, "density_g_per_cm3": 2.459, "youngs_modulus_gpa": 81.575, "mean_coordination": 3.943, "mean_bond_length_angstrom": 1.661, "formation_energy_ev_per_atom": -2.962, "static_dielectric_constant": 4.955, "refractive_index": 1.53, "tauc_gap_ev": 6.331, "bulk_modulus_gpa": 54.181, "shear_modulus_gpa": 32.654, "electronic_dielectric_constant": 2.313, "hse06_gap_between_levels_at_gamma_ev": 5.262, "failures": [], "structure_from_the_learned_potential": {"cubic_cell_side_angstrom": 11.061, "positions_angstrom": {"Al": [[7.511, 6.108, 10.99], [5.9, 2.252, 7.841], [2.8, 2.6, 6.992], [1.184, 10.324, 9.751], [9.831, 3.814, 6.759], [8.564, 0.863, 7.014], [10.578, 5.422, 8.789], [3.775, 1.705, 3.077], [8.96, 7.834, 4.816], [3.564, 8.679, 10.765], [8.116, 0.3, 1.699], [1.19, 7.807, 4.664]], "O": [[8.174, 4.534, 10.664], [10.995, 4.577, 10.191], [2.817, 8.294, 4.913], [9.543, 0.061, 2.747], [1.072, 6.998, 0.461], [1.893, 3.504, 5.804], [3.73, 1.65, 10.61], [9.059, 4.747, 8.127], [8.74, 0.145, 0.119], [9.735, 4.694, 5.329], [3.429, 3.213, 2.306], [10.718, 8.556, 5.349], [1.807, 10.758, 0.234], [10.85, 7.105, 9.133], [4.509, 3.25, 7.021], [1.084, 7.512, 2.994], [4.454, 10.077, 10.385], [0.382, 4.802, 7.37], [9.616, 2.172, 6.711], [7.104, 6.779, 1.418], [7.914, 6.944, 5.918], [7.148, 6.236, 9.295], [0.634, 1.738, 2.974], [1.386, 2.674, 0.03], [5.055, 0.94, 8.546], [1.962, 8.642, 9.762], [2.928, 5.92, 1.972], [6.815, 10.226, 2.103], [5.84, 5.333, 6.351], [5.267, 7.731, 5.974], [10.637, 10.656, 9.404], [2.851, 8.7, 1.411], [1.089, 9.964, 7.002], [9.357, 10.41, 6.582], [6.757, 3.528, 8.576], [3.483, 4.371, 10.941], [3.838, 9.793, 6.655], [9.372, 2.745, 3.585], [8.235, 0.704, 8.692], [10.237, 3.126, 1.22], [4.732, 1.605, 4.485], [0.973, 10.192, 2.668], [2.168, 6.074, 9.322], [5.128, 9.531, 4.17], [4.156, 7.042, 10.674], [2.618, 1.026, 6.415], [5.33, 4.959, 1.789], [4.609, 5.27, 8.721], [7.037, 0.23, 4.446], [2.625, 10.992, 8.771], [6.921, 2.943, 4.383], [7.43, 1.916, 1.986], [0.252, 4.462, 3.184], [7.765, 4.569, 2.603], [6.191, 6.31, 3.936], [10.127, 2.08, 9.874], [2.506, 3.037, 8.694], [6.774, 1.501, 6.515], [3.085, 5.558, 6.691], [0.169, 0.066, 4.881], [0.944, 6.038, 5.164], [3.333, 0.245, 2.338], [9.786, 6.718, 3.748], [7.789, 8.851, 4.123]], "Si": [[2.234, 10.347, 1.708], [10.708, 3.01, 2.743], [3.645, 5.76, 9.874], [3.791, 4.602, 1.631], [6.292, 1.56, 4.915], [1.981, 7.226, 1.769], [1.608, 4.989, 6.281], [7.862, 3.005, 3.053], [7.705, 4.681, 9.099], [4.076, 0.373, 9.64], [9.384, 0.589, 9.813], [11.005, 0.255, 3.289], [2.563, 10.672, 7.087], [10.875, 3.122, 10.818], [6.68, 9.896, 3.658], [1.154, 7.207, 9.93], [10.579, 5.447, 4.242], [4.532, 4.909, 7.142], [6.399, 6.645, 5.536], [2.719, 2.858, 10.26], [10.8, 10.095, 6.028], [4.264, 8.844, 5.369], [6.62, 5.693, 2.521]]}}, "structure_relaxed_by_dft": {"cubic_cell_side_angstrom": 11.041, "positions_angstrom": {"Al": [[7.508, 6.128, 10.949], [5.89, 2.249, 7.825], [2.805, 2.592, 6.97], [1.195, 10.305, 9.737], [9.825, 3.791, 6.75], [8.53, 0.854, 7.003], [10.568, 5.41, 8.759], [3.741, 1.698, 3.097], [8.946, 7.828, 4.804], [3.571, 8.657, 10.754], [8.1, 0.314, 1.698], [1.185, 7.79, 4.66]], "O": [[8.171, 4.544, 10.658], [10.985, 4.583, 10.172], [2.806, 8.281, 4.907], [9.513, 0.073, 2.755], [1.044, 7.005, 0.448], [1.91, 3.493, 5.764], [3.737, 1.647, 10.605], [9.054, 4.718, 8.115], [8.757, 0.144, 0.133], [9.71, 4.681, 5.328], [3.417, 3.207, 2.321], [10.689, 8.532, 5.342], [1.801, 10.744, 0.242], [10.845, 7.096, 9.071], [4.509, 3.235, 7.0], [1.062, 7.493, 2.995], [4.46, 10.056, 10.374], [0.391, 4.765, 7.35], [9.599, 2.149, 6.695], [7.083, 6.788, 1.4], [7.909, 6.951, 5.918], [7.129, 6.219, 9.257], [0.634, 1.732, 2.979], [1.39, 2.673, 0.032], [5.036, 0.939, 8.514], [1.975, 8.63, 9.742], [2.896, 5.904, 1.955], [6.788, 10.232, 2.089], [5.845, 5.311, 6.328], [5.259, 7.713, 5.978], [10.631, 10.645, 9.376], [2.834, 8.681, 1.413], [1.083, 9.933, 7.001], [9.317, 10.379, 6.569], [6.749, 3.51, 8.573], [3.487, 4.357, 10.921], [3.834, 9.776, 6.65], [9.347, 2.746, 3.58], [8.216, 0.702, 8.684], [10.224, 3.125, 1.221], [4.705, 1.598, 4.502], [0.956, 10.164, 2.669], [2.173, 6.058, 9.305], [5.117, 9.506, 4.159], [4.165, 7.024, 10.663], [2.591, 1.02, 6.398], [5.314, 4.959, 1.793], [4.609, 5.243, 8.704], [7.019, 0.233, 4.437], [2.627, 10.973, 8.762], [6.89, 2.943, 4.362], [7.41, 1.926, 1.968], [0.26, 4.452, 3.194], [7.754, 4.577, 2.596], [6.183, 6.318, 3.926], [10.111, 2.085, 9.851], [2.512, 3.028, 8.671], [6.771, 1.503, 6.502], [3.09, 5.55, 6.665], [0.163, 0.057, 4.883], [0.929, 6.03, 5.163], [3.328, 0.231, 2.357], [9.748, 6.702, 3.734], [7.779, 8.84, 4.1]], "Si": [[2.223, 10.323, 1.715], [10.689, 3.006, 2.744], [3.653, 5.745, 9.856], [3.777, 4.593, 1.633], [6.273, 1.561, 4.911], [1.952, 7.214, 1.763], [1.614, 4.972, 6.257], [7.841, 3.015, 3.04], [7.701, 4.664, 9.086], [4.08, 0.372, 9.63], [9.379, 0.591, 9.794], [10.978, 0.252, 3.293], [2.556, 10.651, 7.081], [10.861, 3.126, 10.798], [6.662, 9.88, 3.641], [1.156, 7.199, 9.894], [10.549, 5.439, 4.24], [4.536, 4.896, 7.122], [6.395, 6.635, 5.529], [2.724, 2.851, 10.24], [10.769, 10.067, 6.031], [4.258, 8.823, 5.364], [6.608, 5.702, 2.507]]}}, "run_times": ["melt and quench on the learned potential PET-MAD-S 1.6 (with VASP's single points, to correct its pressure), 4 runs (96 to 104 atoms): 6,552 to 7,646 s each on 4 vCPUs (AMD EPYC).", "r²SCAN+rVV10 relaxation in VASP, 6 runs (96 to 104 atoms): 175 to 389 s each on 16 vCPUs (AMD EPYC, Intel Xeon).", "r²SCAN response to a field in VASP, 4 runs (96 to 104 atoms): 804 to 1,397 s each on 16 vCPUs (AMD EPYC, Intel Xeon).", "r²SCAN response to a field in VASP (again, by damped steps, as the Born charges had missed their sum rule), 3 runs (96 to 104 atoms): 1,145 to 2,626 s each on 16 vCPUs (AMD EPYC).", "r²SCAN+rVV10 force constants in VASP, 4 runs (96 to 104 atoms): 423 to 732 s each on 16 vCPUs (AMD EPYC, Intel Xeon).", "r²SCAN+rVV10 elastic constants in VASP, 6 runs (96 to 104 atoms): 600 to 1,135 s each on 16 vCPUs (AMD EPYC, Intel Xeon).", "HSE06 levels in VASP, 4 runs (96 to 104 atoms): 95 to 136 s each on 16 vCPUs (AMD EPYC).", "r²SCAN optical spectrum in VASP, 4 runs (96 to 104 atoms): 308 to 836 s each on 16 vCPUs (AMD EPYC).", "melt and quench on the learned potential PET-MAD-S 1.6, 2 runs (99 atoms): 3,842 to 4,016 s each on 4 vCPUs (AMD EPYC, Intel Xeon)."]}